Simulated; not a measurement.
{"formula": "KMo3Se3", "space_group": "P6_3/m", "property": "optical response and colour of a metal", "method": {"name": "r²SCAN", "program": "dft", "known_error": "In our tests on 21 metals, its reflectance near 633 nm missed the measured one by 4 percentage points in the median, but by 19 to 28 in copper, TiN and AuAl₂, and in an earlier test by 38 in VN."}, "notes": ["The spectrum is that of independent particles, without local fields or spin–orbit coupling. The free electrons' damping isn't calculated, but taken as 0.1 eV. The transitions between bands are smeared by 0.1 eV, and their lifetimes, which would smooth peaks and dips, are left out.", "A reflectance is a flat surface's at normal incidence, and the colour is that of its mirror reflection in daylight. They and ε are means over polarisations. The film is free-standing and has that mean ε, and the sunlight is AM1.5G. The sphere is far smaller than the wavelength, and a value for a range is a mean over photon energy. The dip is the lowest clear local minimum from 390 to 750 nm, and its place is only rough.", "The lowest plasmon is taken as the first energy at which ε₁ rises through zero with an ε₂ under 2, or under 5 if that zero is sharp. The strongest peak of energy loss can lie far higher."], "caution": "Some of these results are doubtful; see the notes after them.", "values": {"unscreened_plasma_energy_of_free_electrons_eV": 1.74, "least_unscreened_plasma_energy_over_polarisations_eV": 0.04, "polarisation_of_plasmon_and_onset": "along c", "lowest_plasmon_eV": 0.79, "interband_onset_eV": 1.94, "width_of_clear_window_above_plasmon_eV": 1.14, "reflectance_percent": {"450 nm": 41, "550 nm": 38, "633 nm": 34, "650 nm": 34}, "permittivity_at_633_nm": {"ε1": 15, "ε2": 2.7}, "dip_in_reflectance": {"wavelength_nm": 400, "reflectance_percent": 39}, "interband_ε2": {"0.5 eV": 0.0, "0.75 eV": 0.0, "1 eV": 0.0, "1.25 eV": 0.04, "1.5 eV": 3.1, "2 eV": 2.8, "3 eV": 14, "5 eV": 10}, "colour_CIELAB": {"L*": 68, "a*": -1, "b*": -4, "C*": 4}, "sunlight_absorbed_by_an_opaque_piece_percent": 65, "daylight_through_a_10_nm_film_percent": 38, "width_of_hyperbolic_range_eV": 0.44, "absorption_of_a_small_sphere_in_water_um2_per_um3": {"400 to 700 nm": 5.6, "700 to 1350 nm": 1.0}, "mean_interband_ε2_from_800_to_2500_nm": 0.39}, "structure": {"cell": {"a": 9.186, "c": 4.49}, "sites": [["K", "2c", "1/3", "2/3", 0.25], ["Mo", "6h", 0.0313, 0.1789, 0.25], ["Se", "6h", 0.3581, 0.2948, 0.25]], "relaxed_in": "r²SCAN", "starting_structure": "a calculated one from the Materials Project"}, "ground_state": {"method": "r²SCAN", "program": "dft", "energy_above_hull_meV_per_atom": 0, "magnetic_order": "none"}, "notes_on_the_results": {"notes": ["The free electrons' plasma energy is 1.74 eV (0.0 across c and 3.0 along c). The plasmon is given for light polarised along c, where the crystal conducts best. With the transitions between bands, the lowest plasmon lies at 0.79 eV, where that polarisation's ε₁ rises through zero and ε₂, with the free electrons' part, is 1.8. By axis, the lowest plasmons are: none under 8 eV (a zero at 7.27 eV is too damped) across c and 0.79 eV along c.", "Up to 8 eV, the mean ε₂ of the transitions between bands has local peaks of 4.3 at 1.6 eV, 16 at 2.9 eV, 16 at 4.1 eV and 13 at 5.2 eV. For light polarised along c, the ε₂ of the transitions between bands first reaches 1 at 1.94 eV. It stays under 1 from the plasmon up to 1.94 eV, which is a clear window of 1.14 eV.", "At 633 nm, by axis, ε is 11 + 3.4i across c and 23 + 1.3i along c. Depending on the polarisation, it reflects 30% across c and 43% along c, a contrast of 13 points.", "Between 0.5 and 5 eV, a small sphere of it in water absorbs with its most prominent peak at 0.72 eV, where its cross-section for each volume is 11 μm² per μm³ and ε is −3.2 + 2.4i for the polarisation that absorbs most. By 5 eV that cross-section has risen further, to 38. The sphere's plasmon needs ε₁ near −3.5 and a small ε₂.", "From 0.3 eV, the lowest energy that is looked at, to 0.74 eV the crystal is hyperbolic: ε₁ is negative for one polarisation and positive for another, and in both larger in size than ε₂. The loss matters least at 0.46 eV, where ε is 11 + 0.00i across c and −27 + 8.9i along c. Its upper end is set by the negative ε₁, and just beyond it ε is −1.8 + 2.1i along c.", "Its free electrons move almost only along one direction. Such a metal often opens a gap by a Peierls distortion, which needs a larger cell or less symmetry than the relaxation allows.", "The remaining notes are on the crystal's structure and ground state.", "The ground state's bands, in r²SCAN, touch or overlap only slightly, and that functional can close a real gap."]}, "run_times": {"this_property": ["r²SCAN single point with independent-particle optics (14 atoms, 128 k-points, 122 empty bands): 87 min on 4 vCPUs (AMD EPYC)."]}}